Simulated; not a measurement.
{"formula": "Ni2BiTe", "space_group": "P-6m2", "property": "plasma frequency and Fermi velocity", "method": {"name": "r²SCAN", "program": "The DFT code and BoltzTraP2 26.3.1", "known_error": "In our tests on 28 metals, its plasma frequencies missed the measured ones by 13% in the median and were mostly too high, most of all in the magnets Fe and FeSn, at 1.7 and 2.6 times the measured."}, "notes": ["BoltzTraP2 interpolated the bands from 210 irreducible k-points. The sums over the Fermi surface are at 300 K, without spin–orbit coupling. The plasma frequency is Drude's, unscreened. All electrons are taken to have one mean free path λ, which isn't calculated. Correlations that make electrons heavier are left out."], "structure": {"cell": {"a": 4.053, "c": 5.26}, "sites": [["Ni", "2g", 0, 0, 0.2572], ["Bi", "1c", "1/3", "2/3", 0], ["Te", "1f", "2/3", "1/3", 0.5]], "relaxed_in": "r²SCAN", "starting_structure": "a calculated one, made by putting other elements into a structure from the Materials Project or the Crystallography Open Database and relaxing it with the learned potential PET-OMat"}, "values": {"plasma_frequency_eV": 5.01, "rms_fermi_velocity_1e5_m_per_s": 5.3, "resistivity_times_mean_free_path_1e-16_ohm_m2": 11.3, "lowest_plasma_frequency_eV": 4.49, "highest_plasma_frequency_eV": 5.25, "resistivity_times_mean_free_path_along_best_axis_1e-16_ohm_m2": 10.7, "resistivity_times_mean_free_path_along_worst_axis_1e-16_ohm_m2": 12.7}, "ground_state": {"method": "r²SCAN", "program": "dft", "energy_above_hull_meV_per_atom": 34, "magnetic_order": "none"}, "notes_on_the_results": {"notes": ["The plasma frequency is 5.25 eV in the ab plane and 4.49 along c, with a root mean square of 5.01. On their own k-mesh, these sums have 0.64 states per eV and atom at the Fermi level.", "The resistivity times λ is 10.7 × 10⁻¹⁶ Ω m² in the ab plane and 12.7 along c, with a harmonic mean of 11.3."]}, "run_times": {"this_property": ["r²SCAN single point with band energies, 3 runs (4 atoms, 800 k-points): from 14 s (bands at 95 k-points) to 38 s (bands at 320 k-points) on 4 vCPUs (Intel Xeon), summing to 68 s.", "BoltzTraP2, band interpolation and Boltzmann transport, 2 runs (4 atoms, 6 bands): 8 s (95 irreducible k-points) and 8 s (210 irreducible k-points) on 4 vCPUs (AMD EPYC).", "Together these used 5.6 vCPU-minutes."]}}